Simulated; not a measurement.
{"formula": "Cu3AuZn3", "space_group": "P-1", "property": "Bader charges", "method": {"name": "r²SCAN, with Bader's analysis of the density", "program": "our DFT code", "known_error": "In our tests on over 100 crystals, our DFT code's and VASP's mean charges of an element differed by 0.01 e in the median, and by about 0.3 e at most, in perchlorates, where our DFT code's match a calculation with all the electrons."}, "notes": ["Sites are numbered by element in the order of the structure's list, and are given only where an element's atoms differ by 0.05 e or more.", "A Bader charge is not an oxidation state: in a salt it's usually smaller, and in an alloy it also counts how the atoms share the space.", "Our own script averages the atoms' charges, and gives any maximum of the density on a bond between two like atoms of a non-metal or metalloid to those atoms.", "Electrons between the atoms, as in an electride, count as an atom's unless the density has a maximum there.", "The values leave out spin–orbit coupling."], "values": {"mean_charges_e": {"Cu": -0.01, "Au": -0.8, "Zn": 0.28}, "charges_of_unlike_sites_e": {"Cu1": -0.04, "Cu2": -0.01, "Cu3": 0.02, "Zn1": 0.34, "Zn2": 0.25, "Zn3": 0.25}, "mean_basin_volumes_Å3": {"Cu": 12.3, "Au": 19.4, "Zn": 12.2}}, "structure": {"cell": {"a": 5.05, "b": 6.366, "c": 6.918, "alpha": 64.05, "beta": 70.17, "gamma": 74.42}, "sites": [["Cu", "2i", 0.0339, 0.0838, 0.1297], ["Cu", "2i", 0.2938, 0.2262, 0.7168], ["Cu", "2i", 0.4572, 0.8222, 0.9833], ["Au", "2i", 0.4008, 0.6222, 0.7216], ["Zn", "2i", 0.1229, 0.489, 0.145], ["Zn", "2i", 0.1731, 0.675, 0.4033], ["Zn", "2i", 0.2597, 0.0525, 0.4348]], "relaxed_in": "r²SCAN", "starting_structure": "a calculated one from the Alexandria database"}, "ground_state": {"method": "r²SCAN", "program": "our DFT code", "energy_above_hull_meV_per_atom": 33, "magnetic_order": "none"}, "run_times": {"this_property": ["Our DFT code, r²SCAN single point with Bader charges (14 atoms, 490 k-points): 45 s on 16 vCPUs (AMD EPYC)."]}}